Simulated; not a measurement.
{"formula": "Zr2B3", "space_group": "Cmcm", "property": "plasma frequency and Fermi velocity", "method": {"name": "r²SCAN", "program": "The DFT code and BoltzTraP2 26.3.1", "known_error": "In our tests on 28 metals, its plasma frequencies missed the measured ones by 13% in the median and were mostly too high, most of all in the magnets Fe and FeSn, at 1.7 and 2.6 times the measured."}, "notes": ["BoltzTraP2 interpolated the bands from 836 irreducible k-points. The sums over the Fermi surface are at 300 K, without spin–orbit coupling. The plasma frequency is Drude's, unscreened. All electrons are taken to have one mean free path λ, which isn't calculated. Correlations that make electrons heavier are left out."], "structure": {"cell": {"a": 3.541, "b": 20.433, "c": 3.198}, "sites": [["Zr", "4c", 0, 0.0674, 0.25], ["Zr", "4c", 0, 0.7982, 0.25], ["B", "4c", 0, 0.3873, 0.25], ["B", "4c", 0, 0.4776, 0.25], ["B", "4c", 0, 0.6581, 0.25]], "relaxed_in": "r²SCAN", "starting_structure": "a calculated one, made by putting other elements into a structure from the Materials Project or the Crystallography Open Database and relaxing it with the learned potential PET-OMat"}, "values": {"plasma_frequency_eV": 4.07, "rms_fermi_velocity_1e5_m_per_s": 4.63, "resistivity_times_mean_free_path_1e-16_ohm_m2": 15.2, "lowest_plasma_frequency_eV": 3.41, "highest_plasma_frequency_eV": 5.0, "resistivity_times_mean_free_path_along_best_axis_1e-16_ohm_m2": 9.89, "resistivity_times_mean_free_path_along_worst_axis_1e-16_ohm_m2": 23.9}, "ground_state": {"method": "r²SCAN", "program": "dft", "energy_above_hull_meV_per_atom": 28, "magnetic_order": "none"}, "notes_on_the_results": {"notes": ["The plasma frequency is 5.00 eV along c, 3.61 along a and 3.41 along b, with a root mean square of 4.07.", "The resistivity times λ is 9.89 × 10⁻¹⁶ Ω m² along c, 18.5 along a and 23.9 along b, with a harmonic mean of 15.2."]}, "run_times": {"this_property": ["r²SCAN single point with band energies, 5 runs (10 atoms, 384 k-points): from 5 s (bands at 135 k-points) to 10 s (bands at 836 k-points) on 16 vCPUs (AMD EPYC), summing to 40 s.", "BoltzTraP2, band interpolation and Boltzmann transport, 3 runs (10 atoms): from 4 s (5 bands, 135 irreducible k-points) to 6 s (4 bands, 836 irreducible k-points) on 4 vCPUs, summing to 14 s.", "Together these used 12 vCPU-minutes."]}}